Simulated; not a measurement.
{"title": "Cl₂ replacing H on (*Ge)₃GeH, on Ge(111), with one H on each top Ge atom", "sort": "exchange of an end group", "process": "chemical etching, by neutral molecules or atoms in a vacuum, with no ions, light or solvent", "equation": "(*Ge)₃GeH + Cl₂(g) → (*Ge)₃GeCl + HCl(g)", "notation": "A star marks an atom that is bound to the rest of the solid, a dot a dangling bond, and (g) one molecule or atom in the gas.", "surface": "Ge(111), with one H on each top Ge atom.", "molecules": ["Cl₂, chlorine"], "series": [{"series": "A molecule breaks one of a surface atom's bonds (the proton's relay: none; the surface: Ge(111), with one H on each top Ge atom; the site: 1; the bond: to H; the atom's end groups: H; the atom's bonds to the solid: 3)", "what_changes": "the etchant", "here": "Cl₂"}, {"series": "A molecule breaks one of a surface atom's bonds (the etchant: Cl₂; the proton's relay: none; the atom's end groups: H; the atom's bonds to the solid: 3; the kind of bond: an end group's)", "what_changes": "the surface and its site", "here": "Ge(111), with one H on each top Ge atom; site 1; (*Ge)₃GeH; bond to H"}], "method": {"slab": "The slab was cut from the bulk crystal, with 3 bilayers and an H-capped back. The lowest bilayer and its H are held. For this record DFT relaxed all but the 27 held atoms of the slab's 72 (Ge₅₄H₁₈), in a periodic cell of 12.00 by 12.00 Å at 120° (1.25 nm²) that is 27.5 Å high. The cell's sides and the held atoms' places were set beforehand, with our DFT code, another plane-wave PAW code.", "dft": "Plane-wave PAW DFT in VASP 6.6.1, with a cutoff of 500 eV, a 2×2 mesh of k-points shifted from Γ by 0.5 and 0.5 of a step, Gaussian smearing of 0.01 eV and a dipole correction. Each gas is one molecule in a box, at the same cutoff. The PAW datasets are VASP's Cl_h, Ge_GW, Ge_d and H_GW, whose projectors are applied in real space on slabs. Of an element's two, the one with the d shell as valence is for its atoms in the bonds that the search named, those that leave, those bound to N, O or F before the step, and a gas's. Structures were converged on r²SCAN+rVV10's own forces, to 0.045 eV/Å unless a doubt says otherwise, by our optimiser, in which a learned potential only chooses the next point. Each energy is then a single point from a fresh start, with its total moment held at a whole number. Where a closed shell on a slab had orbitals that polarise easily, or a narrow gap, a start with opposed moments was tried too, and a triplet if that won, if the gap was narrow or, in r²SCAN+rVV10, if one atom had filled and empty levels close together. A molecule with a small gap was tried at other total moments. Other methods began from r²SCAN+rVV10's moments, and on a slab kept an open shell's total. The lowest state is given, and that search can miss a lower one. The values in HSE06-D3(BJ), rev-vdW-DF2 and RPBE are such single points on r²SCAN+rVV10's structures, and not those methods' own minima or saddles. RPBE has no dispersion term, so can put a state that dispersion binds, as it does a large adsorbed molecule, far too high. Short launches in RPBE start each run, seed its spins, and print the charges of r²SCAN+rVV10's orbitals, which they then hold still. Their energies and forces, of which VASP can warn, aren't used. HSE06's exact exchange is on VASP's coarser grid (PRECFOCK = Fast), which by an estimate puts about 1% of such cases off by 0.02 to 0.05 eV, or over 10% of a small value.", "search": "Paths were searched with the potential PET-MAD (PET-MAD-S 1.6, learned from r²SCAN without spin), with D3(BJ) added. From 1 choice of reacting atoms it relaxed 80 poses with the bonds half made, tried to climb from 13 of them to saddles, and drove the bonds from 26 other starts, and found 0 paths. The lowest paths, if any, were then tried in DFT. Each saddle has a negative curvature in DFT, and was followed down on both sides. A lower path, or another reaction altogether, may exist. Any barrier between the gas and the path's start wasn't searched for in DFT. Beside those counts, a second search from 29 new starts, with another learned potential, offered DFT no further path. Paths that begin after some other reaction were refused. The lowest product was also sought by a second search, from new starts. The searches for paths gave DFT none of this step. In a further try DFT led the etchant to the bond along 1 open line, which PET-MAD had helped to choose. It also started again from 1 saddle of earlier searches, with the product at any like bond now counting. On a line, one of the etchant's atoms was held near points 0.2 Å apart while the rest relaxed roughly, and was then let go. Saddles were sought freely from the humps of any line that ended as asked. Of 2 starts, 1 gave the step's new bonds with no other change, and 1 took the etchant to another atom or bond. The path that is given came from that try.", "clusters": "A value “on a cluster” is the slab's in HSE06-D3(BJ), plus the named method's less HSE06-D3(BJ)'s on H10Cl2Ge4, which is cut from each structure around the reacting atoms, with H on its 9 cut bonds. A gas is its own cluster. Those runs are PySCF's, all-electron and scalar-relativistic (X2C), with density fitting and no counterpoise correction. The functionals are in x2c-TZVPPall with added diffuse functions, and the VV10 and rVV10 terms are evaluated on densities that were converged without them. CCSD(T) is on restricted Hartree–Fock orbitals in x2c-TZVPPall, with a frozen core, and without the empty natural orbitals that MP2 and HSE06 hardly fill. MP2 adds those orbitals and the step to x2c-QZVPPall with diffuse functions, without extrapolating. Whatever the cluster leaves out, such as most of a molecule's binding by dispersion, stays the hybrid's. As a test of the cut, the change from r²SCAN+rVV10 to HSE06-D3(BJ) in the barrier differs by 0.01 eV between cluster and slab, or 9% of that value. In six steps of deposition, ωB97M-V's values on a cluster lay a mean 0.07 eV (6%) from its values on the whole slab in our DFT code, mostly binding more, and 0.19 eV (25%) for one adsorption.", "zero_point_terms": "They are harmonic, from the vibrations of 7 atoms at and around the reacting bonds, with all the others held. DFT's are from central differences of 0.03 Å, which soften the turning of an X–H, so that a free H₂'s or HF's reads up to about 200i cm⁻¹. "}, "known_errors": ["Where 17 saddles from the same search were set against experiments, mostly for small molecules on silicon and metals, r²SCAN+rVV10's energy from the gas was off by 0.38 eV on average (70% of their mean size), and too low in 16. Against seven measured activation energies of eliminations from silanes, halodisilanes and germanes in the gas, r²SCAN+rVV10 with zero-point terms was off by 0.18 eV on average (8%), and missed our mark on the changes between like reactions (0.28 eV off, or about 100% of their mean size). On those molecules ωB97M-V (7%) and CCSD(T) (5%) met our marks. The highest step of one atom's removal didn't predict the measured activation energies of eight whole etches of Si and SiO₂, and missed our mark. Three of those, all by halogens or their atoms, had a stage for which no path to a stable product was found, and the other five were off by 0.8 eV on average (about 80%). These checks, and any counts of repeated searches, are from calculations in our DFT code, another code. The quickest 26 of 28 steps that were searched afresh in both codes had the same sort of outcome, though in one a search found only a part of the path. Their r²SCAN+rVV10 barriers and other energies differed by a mean 0.018 eV (under 2%), and by at most 0.05 eV but for two reaction energies (0.13 and 0.28 eV), whose searches probably found different products. The other 2 weren't compared.", "In a random 44 steps with a whole barrier, a harder search from another seed moved that by a mean 0.04 eV (3%), and lowered no highest saddle by over 0.05 eV, but in two it found only a barrier 0.3 or 0.5 eV (5 or 48%) higher. Of eight with a partial or stray path, it lowered one by 1.05 eV (75% of those barriers' mean). Of 11 with no barrier, it gave a saddle in one. ", "Energies are electronic ones, extrapolated to no smearing, with no zero-point, thermal or entropy terms and no spin–orbit coupling. They hold for this slab and coverage, and the slab's size wasn't varied for this case."], "doubts": ["In this step both of the molecule's halves form new bonds. A step in which one atom is taken and the rest escapes as a radical wasn't searched, and may be easier."], "reacting_bonds": {"mechanism_searched": "The reacting Ge atom gains Cl, and the H atom from which it parts gains Cl.", "site_and_mechanism": "directly", "bonds_to_form": ["Ge46–Cl73", "H64–Cl74"], "bonds_to_break": ["Cl73–Cl74", "Ge46–H64"]}, "outcome": "One saddle was found on the path. At the saddle the atoms of one new bond are still 5.1 Å apart. The molecule's second half reaches its atom only as the structure relaxes, on a stretch where no other spin state was tried. It may well land elsewhere, or escape.", "values": [{"quantity": "barrier", "definition": "The energy of the saddle less that of the path's start.", "eV": {"r²SCAN+rVV10": 0.17, "CCSD(T) on a cluster": 0.46, "HSE06-D3(BJ)": 0.3, "rev-vdW-DF2": 0.1, "RPBE": 0.28, "ωB97M-V on a cluster": 0.54}, "agreement": "The slab's 3 methods with dispersion span 0.20 eV, or 118% of r²SCAN+rVV10's value.", "zero_point_term_to_add_eV": {"r²SCAN+rVV10": -0.02}}, {"quantity": "saddle's energy from the gas", "definition": "The energy of the saddle less that of the reactants apart. It's negative where the saddle lies below the gas's level.", "eV": {"r²SCAN+rVV10": -0.12, "CCSD(T) on a cluster": 0.4, "HSE06-D3(BJ)": 0.06, "rev-vdW-DF2": -0.23, "RPBE": 0.38, "ωB97M-V on a cluster": 0.51}, "agreement": "The slab's 3 methods with dispersion disagree on the sign, and span 0.29 eV, or 242% of r²SCAN+rVV10's value. RPBE, without dispersion, has the opposite sign to r²SCAN+rVV10. CCSD(T) on a cluster has the opposite sign to r²SCAN+rVV10. ωB97M-V on a cluster has the opposite sign to r²SCAN+rVV10.", "zero_point_term_to_add_eV": {"r²SCAN+rVV10": -0.02}}, {"quantity": "reverse barrier", "definition": "The energy of the saddle less that of the path's end.", "eV": {"r²SCAN+rVV10": 2.65, "CCSD(T) on a cluster": 3.17, "HSE06-D3(BJ)": 2.86, "rev-vdW-DF2": 2.39, "RPBE": 2.71, "ωB97M-V on a cluster": 3.29}, "agreement": "The slab's 3 methods with dispersion span 0.47 eV, or 18% of r²SCAN+rVV10's value.", "zero_point_term_to_add_eV": {"r²SCAN+rVV10": -0.03}}, {"quantity": "largest rise", "definition": "Each method's own largest rise from one state to a later one, between the reactants and the products, among the states that it calculated. In r²SCAN+rVV10 it's from the path's start to the saddle.", "eV": {"r²SCAN+rVV10": 0.17, "CCSD(T) on a cluster": 0.46, "HSE06-D3(BJ)": 0.3, "rev-vdW-DF2": 0.12, "RPBE": 0.38, "ωB97M-V on a cluster": 0.54}, "agreement": "The slab's 3 methods with dispersion span 0.18 eV, or 106% of r²SCAN+rVV10's value.", "zero_point_term_to_add_eV": {"r²SCAN+rVV10": -0.02}}, {"quantity": "adsorption energy", "definition": "The energy of the path's start less that of the reactants apart. It's negative where the gas binds, before it reacts. Only places near the reacting sites were searched.", "eV": {"r²SCAN+rVV10": -0.29, "CCSD(T) on a cluster": -0.06, "HSE06-D3(BJ)": -0.23, "rev-vdW-DF2": -0.33, "RPBE": 0.11, "ωB97M-V on a cluster": -0.03}, "agreement": "The slab's 3 methods with dispersion agree on the sign, and span 0.10 eV, or 34% of r²SCAN+rVV10's value. RPBE, without dispersion, has the opposite sign to r²SCAN+rVV10.", "zero_point_term_to_add_eV": {"r²SCAN+rVV10": -0.01}}, {"quantity": "reaction energy", "definition": "The energy of the products apart less that of the reactants apart. It's negative where the step releases energy. The surface after was relaxed from this path's end, and may not be in its lowest form.", "eV": {"r²SCAN+rVV10": -2.68, "CCSD(T) on a cluster": -2.65, "HSE06-D3(BJ)": -2.66, "rev-vdW-DF2": -2.5, "RPBE": -2.37, "ωB97M-V on a cluster": -2.66}, "agreement": "The slab's 3 methods with dispersion agree on the sign, and span 0.18 eV, or 7% of r²SCAN+rVV10's value. RPBE, without dispersion, has the same sign as r²SCAN+rVV10.", "zero_point_term_to_add_eV": {"r²SCAN+rVV10": -0.02}}, {"quantity": "reaction energy before anything leaves", "definition": "The energy of the path's end less that of the reactants apart.", "eV": {"r²SCAN+rVV10": -2.78, "CCSD(T) on a cluster": -2.77, "HSE06-D3(BJ)": -2.8, "rev-vdW-DF2": -2.62, "RPBE": -2.33, "ωB97M-V on a cluster": -2.78}, "agreement": "The slab's 3 methods with dispersion agree on the sign, and span 0.18 eV, or 6% of r²SCAN+rVV10's value. RPBE, without dispersion, has the same sign as r²SCAN+rVV10.", "zero_point_term_to_add_eV": {"r²SCAN+rVV10": 0.0}}, {"quantity": "desorption energy of what leaves", "definition": "The energy of the products apart less that of the path's end. It includes the surface's relaxation afterwards, and no barrier to it was searched for.", "eV": {"r²SCAN+rVV10": 0.1, "CCSD(T) on a cluster": 0.12, "HSE06-D3(BJ)": 0.14, "rev-vdW-DF2": 0.12, "RPBE": -0.04, "ωB97M-V on a cluster": 0.12}, "agreement": "The slab's 3 methods with dispersion agree on the sign, and span 0.04 eV. RPBE, without dispersion, has the opposite sign to r²SCAN+rVV10.", "zero_point_term_to_add_eV": {"r²SCAN+rVV10": -0.02}}], "rate_constants": {"about": "log₁₀ of rates in s⁻¹ over one saddle at one site, by harmonic transition-state theory. Each takes its method's energies, and r²SCAN+rVV10's quantum vibrations of the atoms that the zero-point terms cover, with those under 50 cm⁻¹ raised to that. The spread is that of the methods with dispersion. It isn't the whole error, since tunnelling, other paths, anharmonic motion and the other atoms' entropy are left out. None is given where a barrier is too low for the theory, or from a molecule that the method binds by under 3kT. They haven't been checked against measurements, and aren't rates of growth or etching.", "tables": [{"of": "From the gas over the saddle. It's for a free site and an ideal gas at 1 Torr, and holds while adsorbed molecules mostly desorb again. None is given where they would mostly fill the site.", "rates": [{"celsius": 25, "log10_per_second": {"r²SCAN+rVV10": 4.7, "CCSD(T) on a cluster": -4.1, "HSE06-D3(BJ)": 1.6, "rev-vdW-DF2": null, "RPBE": -3.8, "ωB97M-V on a cluster": -5.9}}, {"celsius": 250, "log10_per_second": {"r²SCAN+rVV10": 4.0, "CCSD(T) on a cluster": -1.0, "HSE06-D3(BJ)": 2.2, "rev-vdW-DF2": null, "RPBE": -0.8, "ωB97M-V on a cluster": -2.0}}, {"celsius": 600, "log10_per_second": {"r²SCAN+rVV10": 3.8, "CCSD(T) on a cluster": 0.8, "HSE06-D3(BJ)": 2.7, "rev-vdW-DF2": 4.4, "RPBE": 0.9, "ωB97M-V on a cluster": 0.2}, "spread_in_decades": 4.2}]}, {"of": "From the path's start over the saddle. The molecule can desorb instead, so this doesn't rank gases by how readily they react.", "rates": [{"celsius": 25, "log10_per_second": {"r²SCAN+rVV10": 9.9, "CCSD(T) on a cluster": null, "HSE06-D3(BJ)": 7.7, "rev-vdW-DF2": 11.0, "RPBE": null, "ωB97M-V on a cluster": null}}, {"celsius": 250, "log10_per_second": {"r²SCAN+rVV10": 11.1, "CCSD(T) on a cluster": null, "HSE06-D3(BJ)": 9.9, "rev-vdW-DF2": 11.7, "RPBE": null, "ωB97M-V on a cluster": null}}, {"celsius": 600, "log10_per_second": {"r²SCAN+rVV10": 11.8, "CCSD(T) on a cluster": null, "HSE06-D3(BJ)": 11.0, "rev-vdW-DF2": 12.1, "RPBE": null, "ωB97M-V on a cluster": null}}]}, {"of": "Backwards from the path's end over the saddle. The molecule can desorb instead, so this doesn't rank gases by how readily they react.", "rates": [{"celsius": 25, "log10_per_second": {"r²SCAN+rVV10": -33.2, "CCSD(T) on a cluster": -41.9, "HSE06-D3(BJ)": -36.6, "rev-vdW-DF2": -28.7, "RPBE": null, "ωB97M-V on a cluster": -43.9}, "spread_in_decades": 15.2}]}]}, "notes": ["A separate search over sites and conformers found no product of this equation alone that lies more than 0.05 eV below this path's."], "states": {"about": "All of these are r²SCAN+rVV10's, unless a key names another method. An atom's number is its place in the cell, and a bonded neighbour is any atom within about 1.3 times the sum of the covalent radii, which at a saddle can be a mere contact. Energies count from the surface before the step, with any arriving gas far away. An imaginary wavenumber is from DFT's curvature along a direction that the optimiser's model gave, so its size is roughly a lower limit. Stiff vibrations are the harmonic ones above 1300 cm⁻¹, of the atoms around the reacting bonds alone. A slab's gap and edges are those of the whole thin slab at its k-points, surface states and underside included, so they aren't the material's own. Those points omit Γ, so they can overstate even the slab's gap, and serve only to compare states. Where a molecule has no bound empty level, its LUMO is a state of its box. The dipole is the whole cell's, and is positive where its positive end is on top. Bader's charges are left out where their basins were doubtful, and on a slab with covalent bonds between like atoms, where their signs can mislead. Hirshfeld's are on another scale, and are usually several times smaller. ", "in_order": [{"state": "the surface before the step", "is": "a minimum", "lengths_Å": {"Ge46–H64": 1.54}, "stiff_vibrations_per_cm": [2037], "bonded_neighbours_Å": {"Ge46": "H64 1.54, Ge40 2.44, Ge39 2.44, Ge37 2.44", "H64": "Ge46 1.54"}, "hirshfeld_charges_e": {"Ge46": 0.05, "H64": -0.06}, "gap_eV": {"r²SCAN+rVV10": 1.49, "HSE06-D3(BJ)": 1.82}, "band_edges_from_the_vacuum_eV": {"r²SCAN+rVV10": {"highest_filled": -4.69, "lowest_empty": -3.2}, "HSE06-D3(BJ)": {"highest_filled": -4.87, "lowest_empty": -3.05}}, "dipole_e_Å": 0.0}, {"state": "the arriving gas", "is": "a molecule of Cl₂", "lengths_Å": {"Cl73–Cl74": 1.99}, "bonded_neighbours_Å": {"Cl73": "Cl74 1.99", "Cl74": "Cl73 1.99"}, "hirshfeld_charges_e": {"Cl73": 0.0, "Cl74": 0.0}, "homo_lumo_gap_eV": {"r²SCAN+rVV10": 3.5, "HSE06-D3(BJ)": 4.8}}, {"state": "the path's start", "is": "a minimum", "energy_eV": -0.29, "lengths_Å": {"Ge46–Cl73": 5.1, "H64–Cl74": 1.91, "Cl73–Cl74": 2.09, "Ge46–H64": 1.59}, "stiff_vibrations_per_cm": [1719], "bonded_neighbours_Å": {"Ge46": "H64 1.59, Ge40 2.43, Ge39 2.44, Ge37 2.44", "H64": "Ge46 1.59", "Cl73": "Cl74 2.09", "Cl74": "Cl73 2.09"}, "hirshfeld_charges_e": {"Ge46": 0.06, "H64": -0.06, "Cl73": -0.08, "Cl74": 0.02}, "gap_eV": {"r²SCAN+rVV10": 0.9, "HSE06-D3(BJ)": 1.4}, "dipole_e_Å": -0.32}, {"state": "the saddle", "is": "a saddle", "energy_eV": -0.12, "lengths_Å": {"Ge46–Cl73": 5.11, "H64–Cl74": 1.4, "Cl73–Cl74": 2.58, "Ge46–H64": 2.05}, "angles_deg": {"Cl74–Cl73–Ge46": 21, "H64–Ge46–Cl73": 46, "Cl73–Cl74–H64": 177, "Ge46–H64–Cl74": 110}, "stiff_vibrations_per_cm": [1866], "bonded_neighbours_Å": {"Ge46": "Ge40 2.43, Ge37 2.43, Ge39 2.45", "H64": "Cl74 1.40", "Cl73": "none", "Cl74": "H64 1.40"}, "hirshfeld_charges_e": {"Ge46": 0.1, "H64": 0.03, "Cl73": -0.34, "Cl74": 0.02}, "gap_eV": {"r²SCAN+rVV10": 0.69, "HSE06-D3(BJ)": 1.04}, "dipole_e_Å": -0.83}, {"state": "the path's end", "is": "a minimum", "energy_eV": -2.78, "lengths_Å": {"Ge46–Cl73": 2.2, "H64–Cl74": 1.28, "Cl73–Cl74": 3.68, "Ge46–H64": 6.28}, "stiff_vibrations_per_cm": [2962], "bonded_neighbours_Å": {"Ge46": "Cl73 2.20, Ge40 2.44, Ge39 2.44, Ge37 2.44", "H64": "Cl74 1.28", "Cl73": "Ge46 2.20", "Cl74": "H64 1.28"}, "hirshfeld_charges_e": {"Ge46": 0.1, "H64": 0.11, "Cl73": -0.16, "Cl74": -0.07}, "gap_eV": {"r²SCAN+rVV10": 1.49, "HSE06-D3(BJ)": 1.82}, "dipole_e_Å": -0.11}, {"state": "the surface after the step", "is": "a minimum", "lengths_Å": {"Ge46–Cl73": 2.2}, "bonded_neighbours_Å": {"Ge46": "Cl73 2.20, Ge39 2.44, Ge40 2.44, Ge37 2.44", "Cl73": "Ge46 2.20"}, "hirshfeld_charges_e": {"Ge46": 0.1, "Cl73": -0.16}, "gap_eV": {"r²SCAN+rVV10": 1.49, "HSE06-D3(BJ)": 1.82}, "band_edges_from_the_vacuum_eV": {"r²SCAN+rVV10": {"highest_filled": -4.99, "lowest_empty": -3.5}, "HSE06-D3(BJ)": {"highest_filled": -5.18, "lowest_empty": -3.36}}, "dipole_e_Å": -0.21}, {"state": "the leaving gas", "is": "a molecule of HCl", "lengths_Å": {"H64–Cl74": 1.28}, "stiff_vibrations_per_cm": [2973], "bonded_neighbours_Å": {"H64": "Cl74 1.28", "Cl74": "H64 1.28"}, "hirshfeld_charges_e": {"H64": 0.11, "Cl74": -0.11}, "homo_lumo_gap_eV": {"r²SCAN+rVV10": 7.8, "HSE06-D3(BJ)": 8.31}}]}, "structures": {"about": "Positions in Å of the reacting groups and the atoms that hold them, with the vacuum along +z. The minima and saddles are r²SCAN+rVV10's. The slab is periodic in its plane, so two bonded atoms may be printed a cell apart.", "the path's start": "Ge37 1.99 8.09 14.06; Ge39 4.01 4.57 14.04; Ge40 6.02 8.09 14.06; Ge46 4.00 6.91 14.74; H64 4.00 6.84 16.33; Cl73 4.04 9.98 18.81; Cl74 4.02 8.37 17.48", "the saddle": "Ge37 1.95 8.12 14.03; Ge39 4.01 4.56 14.09; Ge40 6.07 8.12 14.03; Ge46 4.01 6.95 14.59; H64 4.02 7.02 16.64; Cl73 4.01 10.74 18.01; Cl74 4.01 8.34 17.08", "the path's end": "Ge37 1.98 8.09 14.06; Ge39 4.00 4.58 14.07; Ge40 6.02 8.09 14.06; Ge46 4.01 6.92 14.76; H64 3.97 2.54 19.28; Cl73 4.01 6.92 16.97; Cl74 3.98 3.69 18.71"}, "run_times": ["search for the step's paths with the learned potential PET-MAD and D3(BJ), 2 runs (74 atoms): 1,232 to 3,201 s each on 16 vCPUs (AMD EPYC).", "starts for a second search with the learned potential PET-MAD and D3(BJ), 2 runs (74 atoms): 171 to 207 s each on 8 vCPUs (AMD EPYC).", "searches for saddles and their ends with a learned potential, and not DFT, 2 runs (74 atoms): 44 to 121 s each on one shared H100.", "search for the lowest product with the learned potential PET-MAD and D3(BJ) (74 atoms): 108 s on 16 vCPUs (AMD EPYC).", "first guesses at the step's saddles with the learned potential PET-MAD and D3(BJ) (74 atoms): 153 s on 16 vCPUs (AMD EPYC).", "relaxations with a learned potential, and not DFT (72 atoms): 14 s on one shared H100.", "checks of the proposed structures with the learned potential PET-MAD and D3(BJ) (74 atoms): 15 s on 8 vCPUs (Intel Xeon).", "single points of a molecule or a capped cluster in HSE06-D3(BJ), ωB97M-V, r²SCAN+rVV10, in a triple-zeta basis, in PySCF, 10 runs (2 to 16 atoms): 8 to 164 s each on 8 vCPUs (AMD EPYC, Intel Xeon).", "CCSD(T) of a molecule or a capped cluster in a triple-zeta basis, with MP2 in a quadruple-zeta one, in PySCF, 8 runs (14 to 16 atoms): 412 to 1,108 s each on 16 vCPUs (AMD EPYC, Intel Xeon).", "CCSD(T) of a molecule or a capped cluster in a triple-zeta basis, with MP2 in a quadruple-zeta one, in PySCF, 2 runs (2 atoms): 6 to 8 s each on 8 vCPUs (AMD EPYC, Intel Xeon).", "search for open lines to the bond with the learned potential PET-MAD and D3(BJ) (74 atoms): 280 s on 16 vCPUs (Intel Xeon)."]}